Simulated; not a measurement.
{"formula": "PbTe", "space_group": "Fm-3m", "property": "the optical frequencies, with the atoms that move in each", "method": {"name": "lattice dynamics at Γ, starting from the crystal as relaxed in revPBE", "program": "our DFT code", "run_in": "revPBE", "as_run": ["Our DFT code calculated the vibrations at Γ by perturbation theory in revPBE, for the relaxed crystal."], "by_quantity": ["highest phonon at Γ without LO–TO splitting: revPBE; negative for an imaginary frequency, though too near zero to be told from a real one"], "in_general": "The harmonic frequencies at the zone centre of the primitive cell are calculated in the ground state's own method and magnetic order, for a metal or an insulator. They leave out the longitudinal shift, anharmonicity and the rest of the zone, so they can't show that a crystal is stable. Against 15 or more crystals' measurements, r²SCAN's and HSE06's highest frequency was typically 2 or 3% off, more if soft. Our DFT code gives the force constants, or VASP the forces on displaced atoms, from which our own scripts take them. The scripts impose the crystal's symmetry and the acoustic sum rule, and find the modes."}, "notes": ["Our DFT code calculated the vibrations at Γ by perturbation theory in revPBE, for the relaxed crystal."], "caution": "Some of these results are doubtful; see the notes after them.", "structure": {"cell": {"a": 6.63}, "sites": [["Pb", "4a", 0, 0, 0], ["Te", "4b", 0.5, 0.5, 0.5]], "relaxed_in": "revPBE", "starting_structure": "a measured one from the Crystallography Open Database"}, "values": {"lowest_optical_vibration_at_Γ_in_cm⁻¹": -9, "highest_vibration_at_Γ_without_the_longitudinal_shift_in_cm⁻¹": -9}, "notes_on_the_results": {"notes": ["Optical vibrations at Γ in cm⁻¹: 9i (×3). Its kinetic energy is 62% Te and 38% Pb. In a polar crystal these are the transverse frequencies.", "The lowest frequency is too near zero to tell whether the crystal would distort, since for such a vibration a real one under 20 cm⁻¹ can't be told from an imaginary one.", "With an imaginary vibration, no element's frequency in step with its copies is given, nor the root mean square of all."], "on_the_method": {"caveats": ["The lowest frequency is too near zero to tell whether the crystal would distort, since for such a vibration a real one under 20 cm⁻¹ can't be told from an imaginary one."]}}, "run_times": {"this_calculation": ["Our DFT code, revPBE DFPT Γ-point phonons with their ground state, 2 runs (2 atoms): 16 s (7×7×7 k-mesh) and 36 s (11×11×11 k-mesh) on 4 vCPUs (Intel Xeon)."]}}